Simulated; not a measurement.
{"formula": "PbSnTe2", "space_group": "P4/mmm", "property": "thermal expansion", "method": {"name": "harmonic phonons by finite displacements in r²SCAN+rVV10", "program": "Our DFT code for the forces and phonopy 4.13 for the interpolation, with our own scripts for the force constants and sums", "known_error": "In our tests of r²SCAN, 11 of 136 crystals with a measured structure had an imaginary mode, and in 7 crystals whose lowest mode was at 20i to 73i cm⁻¹, VASP's lay within 9 cm⁻¹ of it."}, "notes": ["The vibrations are calculated without spin–orbit coupling, which can shift them with such heavy atoms.", "The remaining notes are on the crystal's structure and ground state.", "Without spin–orbit coupling, the gap in r²SCAN+rVV10 of a compound of Pb, Bi or Po can be far wider than the real one, as it is in PbTe and Bi₂Te₃.", "With spin–orbit coupling a gap in r²SCAN+rVV10 is usually too narrow, so it needn't be nearer the real one than the gap without."], "caution": "Some of these results are doubtful; see the notes after them.", "values": {"mean_linear_expansion_at_300_K_1e-6_per_K": null}, "structure": {"cell": {"a": 4.537, "c": 6.414}, "sites": [["Pb", "1a", 0, 0, 0], ["Sn", "1d", 0.5, 0.5, 0.5], ["Te", "1b", 0, 0, 0.5], ["Te", "1c", 0.5, 0.5, 0]], "relaxed_in": "r²SCAN+rVV10", "starting_structure": "an ordered model of a disordered alloy, made by putting other elements into a structure from the Materials Project or the Crystallography Open Database and relaxing it with the learned potential PET-OMat"}, "ground_state": {"method": "r²SCAN+rVV10", "program": "our DFT code", "energy_above_hull_meV_per_atom": 8, "magnetic_order": "none"}, "notes_on_the_results": {"notes": ["No expansion was calculated, since the quasi-harmonic approximation needs every phonon to be real.", "With so small a gap the electrons are smeared by 0.15 eV, as a metal's are, which can put some of them across it.", "There are imaginary modes at 2 of the 7 wavevectors that were calculated. The lowest calculated mode is 41i cm⁻¹ at Γ. It has 49% of its kinetic energy on Te and 48% on Sn, and moves the atoms mostly along c. So the crystal would distort at 0 K, unless zero-point motion prevents it. Heat can make such a structure stable, which harmonic phonons can't show."]}, "run_times": {"this_property": ["Our DFT code, r²SCAN+rVV10 single point (4 atoms, 1,200 k-points): 18 s on 4 vCPUs (AMD EPYC).", "Our DFT code, r²SCAN+rVV10 single point, 22 runs: from 15 s (8 atoms, 600 k-points) to 95 s (16 atoms, 300 k-points) on 16 vCPUs (AMD EPYC), summing to 13 min.", "phonopy, phonon spectrum and thermal properties from given force constants (4 atoms): 1 s on 4 vCPUs (AMD EPYC).", "phonopy, phonon density of states from given force constants (4 atoms): 1 s on 4 vCPUs (AMD EPYC).", "Together these used 3.4 vCPU-hours."]}}